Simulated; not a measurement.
{"formula": "Cs2HAsO4·2H2O", "space_group": "P2_1/c", "property": "electronic permittivity and Born charges", "method": {"name": "HSE06 perturbation theory, with the ions held, on the structure from r²SCAN", "program": "dft", "known_error": "In our tests of HSE06 on 19 crystals without moments, the electronic permittivity was typically 2% from the measured one, and at worst 35% too low, but no tested crystal was molecular or hydrogen-bonded."}, "notes": ["The indices and the reflectance, at normal incidence, hold well below the gap and above the vibrations, and the polarisability is by Clausius and Mossotti's relation. A single permittivity is a mean over directions, and the single index and the reflectance follow from the mean electronic permittivity. The principal indices are listed lowest first, and the birefringence is their spread.", "Tensors have x along a and y in the plane of a and b, and a Born tensor is that of the atom at its site's listed position, with a row for each direction of the field. An element's sites are numbered in the structure's order.", "The structure's stability wasn't tested in HSE06.", "The remaining notes are on the crystal's structure and ground state.", "The gap in r²SCAN is typically 20 to 30% too narrow, by our tests."], "structure": {"cell": {"a": 7.787, "b": 14.315, "c": 8.196, "beta": 118.1}, "sites": [["Cs", "4e", 0.2409, 0.2322, 0.2448], ["Cs", "4e", 0.2491, 0.5803, 0.7528], ["H", "4e", 0.1481, 0.0791, 0.454], ["H", "4e", 0.1829, 0.0264, 0.8792], ["H", "4e", 0.2758, 0.7359, 0.4866], ["H", "4e", 0.3212, 0.0287, 0.6223], ["H", "4e", 0.3544, 0.0772, 0.0488], ["As", "4e", 0.2463, 0.6405, 0.2398], ["O", "4e", 0.0744, 0.5763, 0.2558], ["O", "4e", 0.1481, 0.7174, 0.0647], ["O", "4e", 0.2167, 0.0831, 0.9562], ["O", "4e", 0.2856, 0.0861, 0.5472], ["O", "4e", 0.3672, 0.7058, 0.4452], ["O", "4e", 0.4247, 0.5768, 0.2355]], "relaxed_in": "r²SCAN", "starting_structure": "a measured one from the Crystallography Open Database"}, "values": {"electronic_permittivity": 2.41, "refractive_index": 1.55, "principal_refractive_indices": [1.545, 1.555, 1.557], "birefringence": 0.012, "reflectance_below_the_gap": 0.047, "electronic_polarisability_Å3_per_formula_unit": 15.4, "electronic_permittivity_tensor": [[2.39, 0, 0.01], [0, 2.42, 0], [0.01, 0, 2.41]], "born_charges_e": [{"site": "Cs1", "mean": 1.34, "tensor": [[1.28, 0.01, 0.13], [-0.01, 1.37, -0.03], [0.16, -0.02, 1.37]]}, {"site": "Cs2", "mean": 1.34, "tensor": [[1.31, 0, 0], [0, 1.41, -0.03], [0.03, -0.02, 1.32]]}, {"site": "H1", "mean": 0.59, "tensor": [[0.66, -0.07, 0.5], [-0.14, 0.28, -0.12], [0.37, -0.02, 0.84]]}, {"site": "H2", "mean": 0.61, "tensor": [[0.27, 0.02, -0.04], [0.15, 0.97, 0.47], [0.04, 0.43, 0.6]]}, {"site": "H3", "mean": 0.8, "tensor": [[1.07, -0.44, -0.43], [-0.76, 0.71, 0.3], [-0.89, 0.42, 0.62]]}, {"site": "H4", "mean": 0.61, "tensor": [[0.28, -0.03, -0.03], [-0.15, 0.99, -0.45], [0.04, -0.41, 0.55]]}, {"site": "H5", "mean": 0.59, "tensor": [[0.64, 0.09, 0.48], [0.14, 0.28, 0.12], [0.35, 0.03, 0.85]]}, {"site": "As", "mean": 3.14, "tensor": [[3.05, -0.01, -0.29], [-0.05, 3.21, -0.03], [-0.11, -0.06, 3.14]]}, {"site": "O1", "mean": -1.65, "tensor": [[-1.85, -0.36, -0.11], [-0.37, -1.7, 0.18], [-0.15, 0.22, -1.41]]}, {"site": "O2", "mean": -1.69, "tensor": [[-1.45, -0.14, 0.18], [-0.24, -1.75, 0.56], [0.29, 0.67, -1.88]]}, {"site": "O3", "mean": -1.23, "tensor": [[-1.02, -0.11, -0.2], [-0.2, -1.29, -0.3], [-0.2, -0.19, -1.37]]}, {"site": "O4", "mean": -1.23, "tensor": [[-1.05, 0.12, -0.22], [0.22, -1.3, 0.29], [-0.2, 0.18, -1.34]]}, {"site": "O5", "mean": -1.58, "tensor": [[-1.34, 0.2, 0.22], [0.39, -1.5, -0.61], [0.44, -0.71, -1.9]]}, {"site": "O6", "mean": -1.63, "tensor": [[-1.84, 0.35, -0.19], [0.38, -1.67, -0.08], [-0.16, -0.15, -1.39]]}]}, "ground_state": {"method": "r²SCAN", "program": "dft", "energy_above_hull_meV_per_atom": 0, "magnetic_order": "none"}, "run_times": {"this_property": ["HSE06 single point (56 atoms, 4 k-points): 50 s on 16 vCPUs (Intel Xeon).", "HSE06 DFPT permittivity and Born charges with their ground state (56 atoms, 4 k-points, further k-points of its own for the field's response): 2.4 min on 32 vCPUs (Intel Xeon).", "Together these used 90 vCPU-minutes."]}}